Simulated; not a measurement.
{"formula": "InSb", "space_group": "F-43m", "property": "relaxed structure and ground state", "method": {"name": "BLYP", "program": "dft", "in_general": "The crystal is relaxed with density functional theory in a plane-wave PAW code, using BLYP, a GGA functional, with spin. DFT starts from a learned potential's guess (PET-MAD or PET-OMat) where that lies near the starting structure, and from the starting structure too where the guess goes far. A few collinear magnetic orders are tried wherever a moment survives, and the relaxation keeps the starting symmetry unless such an order lowers it. All this is at 0 K, for perfectly ordered crystals, without zero-point energy, spin–orbit coupling, a Hubbard U or long-range dispersion forces."}, "values": {"volume_Å3_per_atom": 39.04, "density_g_per_cm3": 5.03, "formation_energy_eV_per_atom": -0.206, "band_gap_eV": 0.0, "magnetic_order": "none"}, "structure": {"cell": {"a": 6.785}, "sites": [["In", "4a", 0, 0, 0], ["Sb", "4c", 0.25, 0.25, 0.25]], "relaxed_in": "BLYP", "starting_structure": "a measured one from the Crystallography Open Database", "before_relaxation": {"space_group": "F-43m", "cell": {"a": 6.487}, "sites": [["In", "4a", 0, 0, 0], ["Sb", "4c", 0.25, 0.25, 0.25]]}}, "measured": ["Measured at an unlisted temperature: a = 6.478 Å (Wyckoff, Crystal Structures, volume 1, 1963; COD 9008853). The relaxed volume is 14.9% larger.", "The calculation began from the structure of COD 1538815 (Kolm et al., Physical Review 108, 965, 1957)."], "notes_on_the_results": {"notes": ["Relaxed InSb: space group F-43m, 2 atoms in the primitive cell, 39.04 Å³ per atom, 5.03 g/cm³", "Neighbours: In has 4 Sb at 2.94 Å [tetrahedron]. Sb has 4 In at 2.94 Å [tetrahedron].", "Formation energy: −0.206 eV per atom, from tetragonal In (space group I4/mmm) and rhombohedral Sb (space group R-3m).", "Magnetism: no moments survive from a start with parallel spins.", "Band gap (BLYP): none, or under 0.05 eV, as the valence and conduction bands touch or nearly do. The density of states at the Fermi level, averaged over about 0.1 eV, is under 0.02 per eV per atom."]}, "run_times": {"this_calculation": ["BLYP single point, 3 runs (2 atoms): from 1 s (9×9×9 k-mesh, light settings) to 2 s (9×9×9 k-mesh, spin-polarised, light settings) on 4 vCPUs (Intel Xeon), summing to 5 s.", "BLYP relaxation, 3 runs (2 atoms): from 7 s (14×14×14 k-mesh, 2 steps) to 13 s (11×11×11 k-mesh, 5 steps) on 4 vCPUs (Intel Xeon), summing to 28 s.", "BLYP single point with band energies, 3 runs (2 atoms, 8×8×8 k-mesh): from 1 s (bands at 2 k-points) to 6 s (bands at 298 k-points) on 4 vCPUs (Intel Xeon), summing to 10 s.", "Together these used 2.9 vCPU-minutes."]}}